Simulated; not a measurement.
{"material": "amorphous Ga₀.₉Zr₀.₁O₁.₅₅ on monolayer WS₂", "family": "amorphous insulators on monolayer channels", "design": {"channel": "WS2", "host": "Ga", "guest": "Zr", "share": 0.1, "nitrogen": 0}, "what": "one periodic stack of amorphous Ga₀.₉Zr₀.₁O₁.₅₅ and monolayer WS₂, with two interfaces", "formula": "Ga46W12Zr5H8O83S24", "method": "A stack is periodic, with one perfect trigonal prismatic sheet of 12 formula units between the two faces of a film of the insulator. The film was melted and quenched alone by the learned potential PET-MAD, with every mass set to 25 u, and four hydrogens on each face, which extra anions balance (two H₂O in an oxide). Restraints kept it within 21 Å, the anions apart, and each hydrogen on an anion near its face. That potential, with D3's dispersion, laid the sheet on the film and set the stack's height. Then r²SCAN+rVV10 relaxed its atoms for up to about eight steps at Γ, and r²SCAN at one other k-point lined up the sheet and the film's middle by the potentials at their atoms. The insulator's edges are medians over 6 cells of the glass alone, which PET-MAD quenched and r²SCAN relaxed. They are from PBE0 with 1/ε∞ of exact exchange, in one snapshot of PET-MAD's zero-point and 300 K vibrations. The sheet is cut from the 2H crystal, as r²SCAN+rVV10 relaxes that. Its edges are the free sheet's in HSE06, each moved as spin–orbit coupling moves r²SCAN's. The code is our DFT code, but for the crystal, the spin–orbit shifts and the glass's ε∞, which are VASP's.", "check_against_measurements": {"summary": "This method failed its check, against 20 barriers for holes by photoemission on MoS₂ and WS₂ of one or more layers. A change of insulator was 1.31 eV off (root mean square), where 0.5 was allowed and predicting no change gives 1.28. The values were 1.0 eV off, and the worst, one each of TiO₂ and ZnO, 2.5 eV. Three changes of channel on silica were 0.95 eV off, against 0.57. Six conduction edges by internal photoemission were from 0.4 eV too low to 1.4 eV too high. These figures are from before hydrogen was tethered to the anions in the melt. The channel's gap, which the barrier for electrons subtracts, is unchecked, as are the density, the permittivity and the bonds.", "properties": {}}, "caveats": ["The barriers rest on the dipoles of the film's faces, which the potential and the assumed amount of hydrogen set, and the standard errors leave that out. The potential feels no long-range field, and nothing keeps a film unpolarised. So a stack's barriers are for the film's middle, between faces whose own can differ by 2 eV. An insulator that is grown on a sheet may meet it quite differently, and its screening of the sheet's gap isn't included.", "A stack has a gap if r²SCAN gives it over 0.3 eV at its one k-point. The others are averaged in, and the mean is unsound if they are the majority.", "By our own rule, a cell is partly crystallised if its cations' strongest Bragg peak is over half a perfect crystal's. Glassy ones have 0.15 to 0.4 of it, and some lie between.", "The hybrid's gaps of these glasses can miss those of real films by about 2 eV either way. Silica's is 9.9 eV against a measured 8.9 (Afanas'ev and Stesmans, 2000).", "The quick quench leaves defects in some films, such as molecules of water, or silicon with under four anions."], "this_stack": {"electron_barrier_ev": 0.138, "hole_barrier_ev": 2.697, "r2scan_gap_at_one_k_point_ev": 2.236}, "mean_of_all_stacks": {"electron_barrier_ev": -0.029, "hole_barrier_ev": 2.863, "percent_with_a_gap": 100.0}, "partly_crystallised": false, "strongest_bragg_peak_of_the_cations": 0.266, "closest_pair_across_without_hydrogen": {"atoms": "S–O", "angstrom": 2.85}, "hydrogens_on_no_anion": 0, "oxygens_with_two_or_more_hydrogens": 0, "quench_ps": 15.6, "structure_from_learned_potential": {"lattice_angstrom": [[10.97, 0.0, 0.0], [-5.485, 9.5, 0.0], [0.0, 0.0, 26.63]], "sites_fractional": [["W", 0.1786, 0.6622, 0.0677], ["S", 0.8481, 0.331, 0.0081], ["S", 0.8456, 0.3293, 0.1251], ["W", 0.3462, 0.9965, 0.0674], ["S", 0.0136, 0.6638, 0.0086], ["S", 0.0126, 0.6631, 0.1263], ["W", 0.1795, 0.1632, 0.0677], ["S", 0.8463, 0.8291, 0.0086], ["S", 0.8458, 0.8303, 0.1263], ["W", 0.3466, 0.4964, 0.0677], ["S", 0.0136, 0.1635, 0.0086], ["S", 0.0118, 0.163, 0.126], ["W", 0.5131, 0.8288, 0.0667], ["S", 0.1805, 0.4968, 0.009], ["S", 0.1793, 0.496, 0.1265], ["W", 0.513, 0.3298, 0.0673], ["S", 0.1794, 0.9965, 0.009], ["S", 0.1803, 0.9967, 0.1262], ["W", 0.6795, 0.6633, 0.0675], ["S", 0.3462, 0.3297, 0.009], ["S", 0.347, 0.3296, 0.1263], ["W", 0.8461, 0.9958, 0.0669], ["S", 0.5126, 0.662, 0.0085], ["S", 0.513, 0.664, 0.1262], ["W", 0.6806, 0.1622, 0.0659], ["S", 0.3453, 0.8298, 0.0097], ["S", 0.3468, 0.8297, 0.1255], ["W", 0.8469, 0.4973, 0.0672], ["S", 0.5123, 0.1628, 0.0082], ["S", 0.5162, 0.1628, 0.1243], ["W", 0.0124, 0.8294, 0.0676], ["S", 0.6793, 0.4964, 0.0087], ["S", 0.6794, 0.496, 0.1261], ["W", 0.0137, 0.3299, 0.0672], ["S", 0.6794, 0.9951, 0.0074], ["S", 0.6788, 0.9957, 0.1246], ["O", 0.1038, 0.4499, 0.3398], ["O", 0.5364, 0.8781, 0.7672], ["Zr", 0.6562, 0.4003, 0.3342], ["O", 0.0875, 0.1685, 0.7176], ["Ga", 0.4377, 0.217, 0.7172], ["O", 0.8229, 0.9176, 0.7655], ["Ga", 0.0335, 0.6321, 0.7791], ["Ga", 0.8031, 0.3896, 0.4409], ["O", 0.3784, 0.6961, 0.4283], ["O", 0.3148, 0.6176, 0.8238], ["Ga", 0.2167, 0.2138, 0.7702], ["O", 0.119, 0.1014, 0.6001], ["O", 0.6736, 0.7985, 0.585], ["Zr", 0.085, 0.2559, 0.3565], ["Ga", 0.0556, 0.7552, 0.6311], ["O", 0.651, 0.2943, 0.3971], ["O", 0.8335, 0.8546, 0.6701], ["O", 0.4466, 0.0527, 0.7133], ["O", 0.0654, 0.4517, 0.7726], ["O", 0.652, 0.8424, 0.2487], ["O", 0.2182, 0.3385, 0.2931], ["O", 0.176, 0.9198, 0.6659], ["O", 0.1288, 0.4758, 0.8889], ["O", 0.3343, 0.2334, 0.6597], ["O", 0.4511, 0.5923, 0.355], ["Zr", 0.8678, 0.0492, 0.6951], ["Ga", 0.3773, 0.5658, 0.6561], ["O", 0.4033, 0.8015, 0.3197], ["Ga", 0.7075, 0.6788, 0.6303], ["Ga", 0.7868, 0.8338, 0.5312], ["O", 0.6677, 0.9864, 0.6671], ["O", 0.0166, 0.786, 0.7496], ["O", 0.646, 0.5088, 0.581], ["O", 0.237, 0.3351, 0.4126], ["O", 0.1283, 0.0967, 0.3463], ["O", 0.99, 0.3455, 0.24], ["O", 0.1378, 0.7629, 0.4704], ["Ga", 0.7303, 0.7834, 0.2971], ["O", 0.2234, 0.7507, 0.7476], ["O", 0.427, 0.7355, 0.6318], ["Zr", 0.3774, 0.272, 0.4621], ["Ga", 0.8008, 0.538, 0.5459], ["Ga", 0.2183, 0.6752, 0.8698], ["O", 0.682, 0.9176, 0.8696], ["Ga", 0.0483, 0.899, 0.332], ["O", 0.7191, 0.5722, 0.3748], ["Ga", 0.164, 0.4274, 0.8232], ["O", 0.9274, 0.0917, 0.4089], ["Ga", 0.3208, 0.7738, 0.4793], ["O", 0.7888, 0.2284, 0.4637], ["Zr", 0.0066, 0.4049, 0.61], ["O", 0.8538, 0.4833, 0.7577], ["Ga", 0.5163, 0.3563, 0.6216], ["O", 0.3892, 0.5863, 0.7259], ["O", 0.5268, 0.5338, 0.6547], ["O", 0.7039, 0.1272, 0.2245], ["O", 0.7764, 0.5225, 0.4765], ["O", 0.9072, 0.8256, 0.2882], ["O", 0.2732, 0.0849, 0.7621], ["O", 0.2402, 0.9748, 0.302], ["Ga", 0.5064, 0.0856, 0.5411], ["O", 0.4308, 0.1851, 0.2231], ["Ga", 0.032, 0.7112, 0.4133], ["O", 0.9568, 0.2026, 0.6445], ["O", 0.4361, 0.9651, 0.482], ["Ga", 0.3155, 0.1407, 0.3395], ["Ga", 0.516, 0.0895, 0.245], ["O", 0.4978, 0.4902, 0.4522], ["O", 0.756, 0.7872, 0.4632], ["O", 0.0694, 0.677, 0.8446], ["Ga", 0.5268, 0.5396, 0.7453], ["O", 0.4185, 0.3502, 0.7561], ["Ga", 0.9367, 0.9519, 0.4423], ["O", 0.5786, 0.654, 0.8059], ["Ga", 0.5941, 0.0297, 0.7227], ["Ga", 0.7845, 0.492, 0.6939], ["Ga", 0.5259, 0.1099, 0.43], ["O", 0.6887, 0.8527, 0.3561], ["O", 0.8706, 0.1774, 0.3273], ["O", 0.8866, 0.4415, 0.5636], ["Ga", 0.8575, 0.7877, 0.7334], ["Ga", 0.014, 0.5517, 0.3294], ["O", 0.3649, 0.1241, 0.4052], ["Ga", 0.1713, 0.4789, 0.2699], ["Ga", 0.8082, 0.2558, 0.2791], ["O", 0.0897, 0.0067, 0.4874], ["Ga", 0.2944, 0.7435, 0.5895], ["O", 0.3993, 0.8965, 0.2356], ["O", 0.5203, 0.2207, 0.4888], ["O", 0.2672, 0.2681, 0.5169], ["O", 0.104, 0.7438, 0.3479], ["O", 0.1774, 0.2746, 0.8259], ["O", 0.8416, 0.4393, 0.2993], ["Ga", 0.2553, 0.8153, 0.2921], ["O", 0.9503, 0.5216, 0.4023], ["O", 0.1254, 0.6329, 0.6238], ["Ga", 0.6698, 0.8583, 0.8069], ["O", 0.1353, 0.6329, 0.2681], ["O", 0.4439, 0.3253, 0.3245], ["O", 0.6174, 0.5702, 0.2805], ["Ga", 0.9011, 0.3468, 0.7383], ["O", 0.7853, 0.1547, 0.7428], ["O", 0.5845, 0.9956, 0.3959], ["Ga", 0.2639, 0.058, 0.6141], ["O", 0.9769, 0.8419, 0.3999], ["Ga", 0.3629, 0.7134, 0.7626], ["Ga", 0.7618, 0.0437, 0.3747], ["O", 0.6086, 0.3385, 0.6791], ["O", 0.1694, 0.8752, 0.5758], ["O", 0.4304, 0.9322, 0.5878], ["O", 0.8649, 0.6414, 0.6447], ["Ga", 0.4116, 0.4736, 0.2998], ["O", 0.675, 0.083, 0.5597], ["O", 0.2091, 0.4212, 0.635], ["O", 0.8957, 0.4025, 0.6722], ["Ga", 0.8337, 0.1716, 0.5207], ["Ga", 0.3682, 0.523, 0.4158], ["O", 0.8959, 0.7448, 0.5442], ["O", 0.4415, 0.1786, 0.5863], ["O", 0.2832, 0.6581, 0.531], ["O", 0.8835, 0.0252, 0.5157], ["O", 0.7108, 0.6065, 0.7274], ["Ga", 0.5874, 0.9136, 0.6054], ["Ga", 0.4669, 0.7749, 0.2558], ["O", 0.3716, 0.8133, 0.8995], ["O", 0.6148, 0.2018, 0.2989], ["Ga", 0.1542, 0.235, 0.6517], ["Ga", 0.084, 0.1538, 0.537], ["Ga", 0.4988, 0.7937, 0.3734], ["O", 0.0129, 0.281, 0.5476], ["Ga", 0.0809, 0.8515, 0.5163], ["Ga", 0.6901, 0.6052, 0.4384], ["O", 0.3651, 0.5786, 0.25], ["Ga", 0.2157, 0.9139, 0.7332], ["H", 0.7105, 0.0413, 0.226], ["H", 0.9741, 0.3838, 0.2096], ["H", 0.6264, 0.5683, 0.2444], ["H", 0.3391, 0.1225, 0.2091], ["H", 0.3518, 0.8678, 0.9229], ["H", 0.4955, 0.6229, 0.8269], ["H", 0.5887, 0.8929, 0.8813], ["H", 0.0315, 0.4362, 0.8991]]}, "structure_after_r2scan": {"lattice_angstrom": [[10.97, 0.0, 0.0], [-5.485, 9.5, 0.0], [0.0, 0.0, 26.63]], "sites_fractional": [["W", 0.254, 0.6351, 0.063], ["S", 0.9204, 0.302, 0.0037], ["S", 0.9203, 0.3014, 0.121], ["W", 0.4204, 0.9678, 0.0629], ["S", 0.0877, 0.6358, 0.0038], ["S", 0.0871, 0.6352, 0.1219], ["W", 0.2541, 0.136, 0.0625], ["S", 0.9203, 0.8018, 0.004], ["S", 0.9206, 0.802, 0.122], ["W", 0.4205, 0.4692, 0.0624], ["S", 0.0869, 0.135, 0.0036], ["S", 0.0878, 0.1358, 0.1217], ["W", 0.5883, 0.8022, 0.0634], ["S", 0.254, 0.4692, 0.0036], ["S", 0.2536, 0.4681, 0.1218], ["W", 0.5866, 0.3019, 0.0624], ["S", 0.2538, 0.9684, 0.004], ["S", 0.2535, 0.9687, 0.1215], ["W", 0.754, 0.6352, 0.063], ["S", 0.4204, 0.3025, 0.0033], ["S", 0.4205, 0.3037, 0.1208], ["W", 0.9206, 0.9687, 0.0629], ["S", 0.5882, 0.6364, 0.004], ["S", 0.5871, 0.6345, 0.122], ["W", 0.7532, 0.1343, 0.0625], ["S", 0.4222, 0.8012, 0.0046], ["S", 0.4209, 0.8013, 0.1221], ["W", 0.9206, 0.4691, 0.0627], ["S", 0.5863, 0.1342, 0.0035], ["S", 0.5867, 0.1354, 0.121], ["W", 0.0868, 0.8017, 0.0629], ["S", 0.754, 0.469, 0.0038], ["S", 0.7533, 0.4677, 0.1218], ["W", 0.0878, 0.3021, 0.0624], ["S", 0.7538, 0.9679, 0.0038], ["S", 0.7546, 0.9695, 0.1221], ["O", 0.0901, 0.4554, 0.3416], ["O", 0.515, 0.8895, 0.7674], ["Zr", 0.6418, 0.4043, 0.3341], ["O", 0.0661, 0.1791, 0.7189], ["Ga", 0.4155, 0.227, 0.7184], ["O", 0.801, 0.9279, 0.7669], ["Ga", 0.0113, 0.6423, 0.7802], ["Ga", 0.7843, 0.3947, 0.4416], ["O", 0.3612, 0.7017, 0.4297], ["O", 0.2946, 0.635, 0.826], ["Ga", 0.1964, 0.2267, 0.7715], ["O", 0.0991, 0.1103, 0.6013], ["O", 0.6537, 0.8061, 0.5857], ["Zr", 0.0678, 0.2595, 0.3575], ["Ga", 0.0338, 0.7643, 0.6321], ["O", 0.6321, 0.2986, 0.3978], ["O", 0.8101, 0.8636, 0.6717], ["O", 0.4246, 0.0632, 0.7143], ["O", 0.0456, 0.4637, 0.7746], ["O", 0.6353, 0.8439, 0.2519], ["O", 0.2029, 0.3414, 0.2952], ["O", 0.1536, 0.9291, 0.6671], ["O", 0.1144, 0.4942, 0.8918], ["O", 0.3132, 0.243, 0.6609], ["O", 0.4351, 0.5965, 0.3564], ["Zr", 0.8459, 0.0589, 0.6966], ["Ga", 0.3562, 0.5752, 0.6575], ["O", 0.3879, 0.8064, 0.3209], ["Ga", 0.6862, 0.6878, 0.6315], ["Ga", 0.7684, 0.8415, 0.5323], ["O", 0.6464, 0.9958, 0.6679], ["O", 0.994, 0.7958, 0.7507], ["O", 0.626, 0.5163, 0.5824], ["O", 0.2203, 0.3395, 0.4135], ["O", 0.1113, 0.0994, 0.3482], ["O", 0.9752, 0.3479, 0.2435], ["O", 0.1203, 0.7697, 0.4713], ["Ga", 0.7135, 0.7847, 0.3], ["O", 0.2016, 0.7616, 0.7486], ["O", 0.4062, 0.7448, 0.6329], ["Zr", 0.3605, 0.2793, 0.4631], ["Ga", 0.7794, 0.544, 0.5464], ["Ga", 0.1962, 0.6922, 0.872], ["O", 0.652, 0.9298, 0.87], ["Ga", 0.0342, 0.9026, 0.3331], ["O", 0.7011, 0.5765, 0.375], ["Ga", 0.1453, 0.4435, 0.8261], ["O", 0.9108, 0.0976, 0.4111], ["Ga", 0.3027, 0.7798, 0.4803], ["O", 0.7695, 0.2342, 0.4652], ["Zr", 0.9864, 0.4133, 0.6111], ["O", 0.8326, 0.4933, 0.7587], ["Ga", 0.4951, 0.3648, 0.6227], ["O", 0.3676, 0.5968, 0.7273], ["O", 0.5061, 0.5438, 0.6558], ["O", 0.695, 0.1183, 0.2275], ["O", 0.7573, 0.5285, 0.4769], ["O", 0.891, 0.8297, 0.2903], ["O", 0.2495, 0.0948, 0.7634], ["O", 0.2261, 0.9806, 0.3025], ["Ga", 0.4868, 0.0939, 0.5423], ["O", 0.4295, 0.1808, 0.2142], ["Ga", 0.013, 0.715, 0.4144], ["O", 0.9354, 0.2109, 0.6454], ["O", 0.4185, 0.971, 0.4833], ["Ga", 0.2987, 0.1449, 0.3408], ["Ga", 0.5088, 0.0888, 0.2432], ["O", 0.4805, 0.497, 0.453], ["O", 0.7379, 0.7932, 0.4644], ["O", 0.0449, 0.6865, 0.8454], ["Ga", 0.5051, 0.5502, 0.7468], ["O", 0.3967, 0.3609, 0.757], ["Ga", 0.9185, 0.9555, 0.4425], ["O", 0.5589, 0.6667, 0.8069], ["Ga", 0.5727, 0.0407, 0.7229], ["Ga", 0.7632, 0.5009, 0.695], ["Ga", 0.5077, 0.1152, 0.4311], ["O", 0.6733, 0.8578, 0.3587], ["O", 0.8541, 0.1836, 0.3303], ["O", 0.8641, 0.4471, 0.5648], ["Ga", 0.8345, 0.7968, 0.7349], ["Ga", 0.0009, 0.5578, 0.3309], ["O", 0.3471, 0.1294, 0.4068], ["Ga", 0.156, 0.4829, 0.2713], ["Ga", 0.7941, 0.2593, 0.28], ["O", 0.068, 0.0108, 0.4887], ["Ga", 0.2731, 0.7534, 0.591], ["O", 0.383, 0.896, 0.2356], ["O", 0.5025, 0.2273, 0.4903], ["O", 0.2468, 0.2727, 0.5172], ["O", 0.0887, 0.7504, 0.3496], ["O", 0.1581, 0.2899, 0.8269], ["O", 0.8285, 0.4431, 0.3016], ["Ga", 0.2419, 0.8216, 0.2922], ["O", 0.9336, 0.5261, 0.4037], ["O", 0.1033, 0.642, 0.6247], ["Ga", 0.6475, 0.8708, 0.8077], ["O", 0.1213, 0.6375, 0.2704], ["O", 0.429, 0.3269, 0.3241], ["O", 0.6018, 0.5732, 0.2817], ["Ga", 0.8824, 0.3581, 0.7397], ["O", 0.764, 0.1656, 0.7431], ["O", 0.5663, 0.0006, 0.3972], ["Ga", 0.2435, 0.0668, 0.6153], ["O", 0.9577, 0.845, 0.4009], ["Ga", 0.3412, 0.7247, 0.764], ["Ga", 0.7446, 0.0493, 0.3769], ["O", 0.5872, 0.3478, 0.6804], ["O", 0.149, 0.8838, 0.577], ["O", 0.4099, 0.9414, 0.589], ["O", 0.8436, 0.6512, 0.6465], ["Ga", 0.3957, 0.4765, 0.3013], ["O", 0.6549, 0.0906, 0.5612], ["O", 0.1886, 0.4303, 0.6363], ["O", 0.8759, 0.4122, 0.6735], ["Ga", 0.8145, 0.179, 0.5226], ["Ga", 0.349, 0.528, 0.4167], ["O", 0.8764, 0.7504, 0.5451], ["O", 0.4212, 0.1875, 0.5873], ["O", 0.2623, 0.6662, 0.5328], ["O", 0.8636, 0.0329, 0.5184], ["O", 0.6886, 0.6156, 0.7289], ["Ga", 0.5669, 0.9215, 0.6063], ["Ga", 0.4496, 0.776, 0.2568], ["O", 0.3398, 0.8425, 0.9007], ["O", 0.6013, 0.2075, 0.2971], ["Ga", 0.1324, 0.2437, 0.6527], ["Ga", 0.0637, 0.1604, 0.5379], ["Ga", 0.4826, 0.7992, 0.3748], ["O", 0.9944, 0.2896, 0.549], ["Ga", 0.0618, 0.8565, 0.5171], ["Ga", 0.672, 0.6117, 0.4383], ["O", 0.3488, 0.5808, 0.2518], ["Ga", 0.1923, 0.9239, 0.7345], ["H", 0.6983, 0.0306, 0.2322], ["H", 0.9657, 0.3266, 0.2079], ["H", 0.6112, 0.5733, 0.2455], ["H", 0.3315, 0.1154, 0.2075], ["H", 0.3129, 0.9058, 0.9154], ["H", 0.4803, 0.634, 0.8302], ["H", 0.5595, 0.9111, 0.8805], ["H", 0.0202, 0.4506, 0.9053]]}, "definitions": "The barrier for holes is the channel's valence edge less the insulator's, and that for electrons is the insulator's conduction edge less the channel's. By our own rule, the glass's valence edge passes over one filled level for every 20 anions, which in oxides usually puts it 0.2 to 0.7 eV under the highest, and with nitrogen can put it further. Its conduction edge passes over up to as many empty levels that are spread over fewer than ten atoms.", "run_times": ["r²SCAN and HSE06 on the channel in our DFT code, 2 runs (3 to 12 atoms): 22 to 28 s each on 16 vCPUs (AMD EPYC, Intel Xeon).", "melt, quench and vibrations of the glass with PET-MAD, 6 runs (120 atoms): 2,066 to 2,532 s each on 4 vCPUs (AMD EPYC).", "r²SCAN relaxation of the glass in our DFT code, 6 runs (120 atoms): 149 to 357 s each on 16 vCPUs (AMD EPYC, Intel Xeon).", "levels of the glass in our DFT code, once with HSE06 and twice with dielectric-dependent PBE0, 6 runs (120 atoms): 392 to 522 s each on 16 vCPUs (AMD EPYC).", "melt and quench of the film with PET-MAD, 16 runs (142 atoms): 2,165 to 2,818 s each on 4 vCPUs (AMD EPYC).", "relaxation of the sheet on the film with PET-MAD and D3, 16 runs (178 atoms): 409 to 990 s each on 4 vCPUs (AMD EPYC).", "r²SCAN+rVV10 relaxation of the stack in our DFT code, 16 runs (178 atoms): 64 to 151 s each on 16 vCPUs (AMD EPYC, Intel Xeon)."]}